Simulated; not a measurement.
{"formula": "C14H13NOS", "space_group": "P2_1", "property": "relaxed structure and formation energy", "method": {"name": "r²SCAN+rVV10", "program": "dft", "known_error": "On molecular and organic crystals with hydrogen in our tests, none with a Hubbard U, it put 14 formation energies 0.1 eV per atom below their measured enthalpies, and made volumes 5% too small, on average. Its competing phases and elements may have used any of our builds. Put on one zero, their energies agreed within 0.13 meV per atom in nine of ten, but about one magnetic run in fifty ended in another state."}, "notes": ["The hull is built from a list of measured and predicted phases of these elements, in the same method. Most of those were relaxed by a learned potential and then loosely by DFT, which in a few left the potential's cell as it was.", "The formation energy leaves out zero-point energy, which matters with so much hydrogen.", "The cohesive energy is relative to free atoms, and not to free molecules.", "An organic compound can lie far above the hull and still keep, since its bonds change only over high barriers.", "The groups are judged by their atoms' distances, and leave out bonds to metals.", "A label such as C1 counts that element's sites, in the structure's order.", "The formation energy is relative to graphite, H₂ molecules, O₂ molecules, N₂ molecules and orthorhombic S₈.", "Our list of phases has no other structure of this formula, so none was compared.", "In a crystal of molecules, the gap in r²SCAN+rVV10 was typically 35 to 45% narrower than by G₀W₀ in our tests."], "structure": {"cell": {"a": 5.752, "b": 12.678, "c": 7.904, "beta": 91.78}, "sites": [["C", "2a", 0.0279, 0, 0.2018], ["C", "2a", 0.072, 0.151, 0.0083], ["C", "2a", 0.052, 0.4116, 0.7016], ["C", "2a", 0.1907, 0.7711, 0.6786], ["C", "2a", 0.2429, 0.0483, 0.2191], ["C", "2a", 0.2335, 0.8533, 0.7923], ["C", "2a", 0.2675, 0.1351, 0.1091], ["C", "2a", 0.3197, 0.2841, 0.6151], ["C", "2a", 0.3471, 0.7528, 0.552], ["C", "2a", 0.3455, 0.6675, 0.4206], ["C", "2a", 0.4328, 0.9149, 0.7806], ["C", "2a", 0.4107, 0.3971, 0.348], ["C", "2a", 0.458, 0.3172, 0.4637], ["C", "2a", 0.4932, 0.2103, 0.7134], ["H", "2a", 0.0373, 0.2128, 0.9169], ["H", "2a", 0.0749, 0.8809, 0.3923], ["H", "2a", 0.0367, 0.7226, 0.6894], ["H", "2a", 0.1128, 0.8685, 0.8921], ["H", "2a", 0.1659, 0.2386, 0.5724], ["H", "2a", 0.1735, 0.6489, 0.3656], ["H", "2a", 0.2549, 0.4448, 0.3563], ["H", "2a", 0.377, 0.0198, 0.3069], ["H", "2a", 0.4213, 0.1841, 0.1039], ["H", "2a", 0.4012, 0.1475, 0.7785], ["H", "2a", 0.4662, 0.8307, 0.1401], ["H", "2a", 0.4657, 0.977, 0.8723], ["H", "2a", 0.416, 0.5944, 0.4751], ["O", "2a", 0.3709, 0.7699, 0.1681], ["N", "2a", 0.2554, 0.3717, 0.722], ["S", "2a", 0.142, 0.5619, 0.9524]], "relaxed_in": "r²SCAN+rVV10", "before_relaxation": {"source": "a measured one from the Crystallography Open Database", "space_group": "P2_1", "cell": {"a": 5.864, "b": 13.445, "c": 8.012, "beta": 92.26}, "sites": [["C", "2a", 0.0148, 0, 0.201], ["C", "2a", 0.0474, 0.1431, 0.0133], ["C", "2a", 0.0603, 0.4154, 0.7015], ["C", "2a", 0.2064, 0.7769, 0.6781], ["C", "2a", 0.2263, 0.0455, 0.2167], ["C", "2a", 0.2347, 0.8594, 0.7812], ["C", "2a", 0.2422, 0.1276, 0.1062], ["C", "2a", 0.3196, 0.2974, 0.6109], ["C", "2a", 0.3596, 0.7626, 0.5537], ["C", "2a", 0.371, 0.6798, 0.4292], ["C", "2a", 0.4134, 0.9246, 0.7626], ["C", "2a", 0.4332, 0.41, 0.3631], ["C", "2a", 0.4621, 0.3291, 0.4667], ["C", "2a", 0.4794, 0.2227, 0.7043], ["H", "2a", 0.0286, 0.1941, 0.9356], ["H", "2a", 0.0416, 0.8866, 0.3761], ["H", "2a", 0.0874, 0.7324, 0.6925], ["H", "2a", 0.1313, 0.8709, 0.8641], ["H", "2a", 0.181, 0.2635, 0.5688], ["H", "2a", 0.2204, 0.6633, 0.383], ["H", "2a", 0.3134, 0.4542, 0.3768], ["H", "2a", 0.3433, 0.0249, 0.2904], ["H", "2a", 0.3724, 0.1665, 0.0985], ["H", "2a", 0.3915, 0.1702, 0.7572], ["H", "2a", 0.3962, 0.8328, 0.1845], ["H", "2a", 0.4314, 0.9786, 0.8345], ["H", "2a", 0.4395, 0.6208, 0.4794], ["O", "2a", 0.3762, 0.7727, 0.1763], ["N", "2a", 0.2599, 0.3799, 0.719], ["S", "2a", 0.1581, 0.5589, 0.9455]]}}, "values": {"formation_energy_eV_per_atom": -0.048, "energy_above_hull_meV_per_atom": 205, "cohesive_energy_eV_per_atom": 5.01, "band_gap_eV": 3.18, "gap_is_direct": false, "least_direct_gap_eV": 3.2, "density_g_per_cm3": 1.4, "volume_Å3_per_atom": 9.6, "magnetic_order": "none", "covalent_groups_of_non_metals_per_formula_unit": {"C14H13NOS": 1}, "dimensions_of_bonding": 0, "is_polar": true, "nearest_neighbours_Å": {"H–O": 0.97, "C–H": 1.08, "C–N": 1.28, "C–C": 1.37, "C–S": 1.71}, "neighbours": {"C1": "2 C at 1.38 and 1.44 Å (126° apart) and 1 S at 1.73 Å", "C2": "1 H at 1.08 Å, 1 C at 1.37 Å and 1 S at 1.71 Å (C–C–S 112°)", "C3": "1 H at 1.10 Å, 1 N at 1.28 Å and 1 C at 1.44 Å (N–C–C 123°)", "C4, C5, C6, C7, C11 and C12": "1 H at 1.08 to 1.09 Å and 2 C at 1.37 to 1.41 Å (C–C–C 112 to 121°)", "C8": "1 H at 1.10 Å, 1 N at 1.45 Å and 2 C at 1.52 and 1.56 Å", "C9 and C13": "3 C at 1.39 to 1.52 Å", "C10": "2 H at 1.09 Å (107° apart) and 2 C at 1.50 and 1.53 Å (C–C–C 103°)", "C14": "1 H at 1.09 Å, 1 O at 1.42 Å and 2 C at 1.53 and 1.56 Å", "H1, H2, H3, H4, H5, H6, H7, H8, H9, H10, H12 and H13": "1 C at 1.08 to 1.10 Å", "H11": "1 O at 0.97 Å, facing 1 N at 1.98 Å (O–H···N 122°)", "O": "1 H at 0.97 Å and 1 C at 1.42 Å", "N": "2 C at 1.28 and 1.45 Å (119° apart)", "S": "2 C at 1.71 and 1.73 Å (92° apart)"}, "lowest_mixture_of_other_formulas": [{"formula": "C", "share_of_atoms": 0.408}, {"formula": "CH4", "space_group": "I-43m", "share_of_atoms": 0.292, "formation_energy_eV_per_atom": -0.258, "structure_is_from": "the Materials Project"}, {"formula": "(NH4)2S", "space_group": "Fm-3m", "share_of_atoms": 0.138, "formation_energy_eV_per_atom": -0.377, "structure_is_from": "OQMD"}, {"formula": "H2O", "space_group": "R-3", "share_of_atoms": 0.1, "formation_energy_eV_per_atom": -1.067, "structure_is_from": "the Materials Project"}, {"formula": "(NH4)2S5", "space_group": "P2_1/c", "share_of_atoms": 0.062, "formation_energy_eV_per_atom": -0.3, "structure_is_from": "the Materials Project"}], "energy_above_that_mixture_meV_per_atom": 205}, "measured": ["Measured at an unlisted temperature: a = 5.864 Å, b = 13.445 Å, c = 8.012 Å and β = 92.26° (Go et al., Acta Crystallographica E, 2012; COD 2235789). The relaxed volume is 8.7% smaller. In the measured cell, the relaxed fractional coordinates put every atom but H within 0.24 Å of its measured place, and every H within 0.56 Å. A measured place of H is often rough, above all where it was found with X-rays, which hardly see H and put it too near the atom that it is bonded to."], "notes_on_the_results": {"notes": ["DFT reaches this structure both by itself and after a learned potential has taken the relaxation's first steps. No distortion of lower symmetry was looked for, except any that an order of spins or orbitals brings, so the crystal may be unstable against one.", "Its volume ends 9% smaller than in the measured structure from which it began. The calculation leaves out thermal and zero-point expansion.", "The strongest bonds, judged by their lengths, form separate C₁₄H₁₃ONS groups, and the shortest contact between those is H–H at 2.27 Å. Between atoms other than H it is C–O at 3.22 Å.", "No moments survive from a start with parallel spins.", "The band gap is indirect, from a point near k = (0.34, 0, −0.01) to a point near k = (0.51, 0, −0.43). The least direct gap lies at the zone-boundary point k = (0.5, 0, 0). Here k is in the reciprocal axes of the conventional cell."]}, "run_times": {"relaxation_and_ground_state": ["The learned potential PET-MAD, first guess at the structure, which DFT may not use (60 atoms): 42 s on 4 vCPUs (AMD EPYC).", "r²SCAN+rVV10 single point, 2 runs (60 atoms, 18 k-points, spin-polarised): 23 to 30 s each on 16 vCPUs (Intel Xeon).", "r²SCAN+rVV10 relaxation, 4 runs (60 atoms): from 18 s (16 k-points, 2 steps) to 87 s (18 k-points, 15 steps) on 16 vCPUs (Intel Xeon), summing to 3.1 min.", "r²SCAN+rVV10 single point with band energies, 2 runs (60 atoms, 16 k-points): 20 s (bands at 76 k-points) and 35 s (bands at 31 k-points) on 16 vCPUs.", "Together these used 82 vCPU-minutes."]}}